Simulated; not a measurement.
{"material": "Al0.67Sc0.33N with Mg on 2.08% of the cation sites and Hf on 2.08% of the cation sites, stress-free", "series": ["Al0.67Sc0.33N with 1 Mg on cation sites and 1 X on cation sites, in a cell of 48 formula units, stress-free: the element X changes", "Al0.67Sc0.33N with 1 X on cation sites and 1 Hf on cation sites, in a cell of 48 formula units, stress-free: the element X changes", "Al0.67Sc0.33N with n Mg on cation sites and n Hf on cation sites, in a cell of 48 formula units, stress-free: the number n changes"], "method": "Plane-wave PAW DFT in our DFT code, with static nuclei, in a neutral periodic cell of 48 formula units, Al30Sc16HfMgN48. Structures were searched with the learned potential PET-MAD, which also proposed the steps, and relaxed on r²SCAN+rVV10's forces at the k-point (¼, ¼, ¼). Values in r²SCAN, PBEsol and LDA are each relaxed again in that functional, on its own lattice, and HSE06's are single points on the r²SCAN+rVV10 structures. Energies, gaps and charges are taken on four k-points that include Γ, after a search for lower electronic states, which also tries spin in the main method, and in the others if the gap is narrow. A gap is between the last filled and the first empty level there, a defect's included. The smooth cutoff is centred at 570 eV, or 510 eV in HSE06. The cell's size and c/a are free, and it keeps its hexagonal or cubic shape. The cations are in one fixed quasi-random arrangement. Coordinations are Hoppe's effective ones, with their weighted bond lengths. The layered structure is the wurtzite's own cell, relaxed with each column's mean buckling held at zero, so it needn't be a minimum. Rock salt and zinc blende have a quasi-random arrangement of their own. Two cells' levels are lined up by the mean electrostatic potential at their N atoms. There is no vibrational, surface or interface energy.", "known_errors": ["The checks against measurements give mean differences, for r²SCAN+rVV10 unless another method is named. Our marks were set beforehand. A value's is in brackets, and changes between compositions or stresses have to be within 50% of their size, with 80% going the right way.", "The lattice constant a, against AlScN and GaScN films: 0.8% off on 13 values (mark 1%); the changes are 31% off; 9 of 9 go the right way. This met our marks.", "The ratio c/a, against AlScN, AlBN, GaScN and ZnMgO films: 0.9% off on 20 values (mark 1.5%); the changes are 33% off; 12 of 12 go the right way. This met our marks.", "The HSE06 gap, against AlScN, AlBN, AlYN and ZnMgO films: 12% off on 13 values (mark 10%); the changes are 39% off; 7 of 8 go the right way. This missed our marks.", "The dopant's share past which rock salt is lower than wurtzite, against where it first appears in films: 33% off on 4 values (mark 25%). This missed our marks. It's 49% against 35 to 40% in AlScN, 37% against 58% in ZnMgO, and 19% against 30% in AlCrN.", "Other dopants weren't checked, nor the effects of vacancies or strain.", "VASP's r²SCAN+rVV10 differs by 1% on 7 energies (of 339 meV per formula unit on average).", "In undoped crystals, on 33 energies (of 350 meV per formula unit on average), the differences from the RPA are 3% for r²SCAN+rVV10, 5% for r²SCAN, 9% for PBEsol, 6% for LDA and 4% for HSE06.", "A doped cell's stress-free phases are searched twice, the second time harder. So a lower form may remain.", "Another quasi-random arrangement of the dopants changed 36 energies between phases by 5% on average, and 27 meV per formula unit at most."], "energy_over_the_wurtzite_phase_meV_per_formula_unit": {"layered hexagonal (held flat)": {"r²SCAN+rVV10": 62.4, "r²SCAN": 72.9, "PBEsol": 29.3, "LDA": 19.7, "HSE06": 61.1, "methods_agree_on_the_sign": "yes"}, "rock salt": {"r²SCAN+rVV10": 90.3, "r²SCAN": 136.0, "PBEsol": 18.2, "LDA": -4.8, "HSE06": 99.3, "methods_agree_on_the_sign": "no"}, "zinc blende": {"r²SCAN+rVV10": 117.6, "r²SCAN": 115.7, "PBEsol": 112.4, "LDA": 117.4, "HSE06": 121.0, "methods_agree_on_the_sign": "yes"}}, "lowest_of_these": {"r²SCAN+rVV10": "wurtzite", "r²SCAN": "wurtzite", "PBEsol": "wurtzite", "LDA": "rock salt", "HSE06": "wurtzite"}, "changes": {"from": "AlN with Sc on 33.3% of the cation sites, stress-free", "the layered hexagonal (held flat) phase's energy over the wurtzite phase's, in meV per formula unit": {"r²SCAN+rVV10": -13.2, "r²SCAN": -13.4, "PBEsol": -11.4, "LDA": -11.3, "HSE06": -13.0, "methods_agree_on_the_sign": "yes"}, "the rock salt phase's energy over the wurtzite phase's, in meV per formula unit": {"r²SCAN+rVV10": -11.6, "r²SCAN": -11.4, "PBEsol": -8.2, "LDA": -8.1, "HSE06": -9.7, "methods_agree_on_the_sign": "yes"}, "the zinc blende phase's energy over the wurtzite phase's, in meV per formula unit": {"r²SCAN+rVV10": 14.0, "r²SCAN": 13.6, "PBEsol": 13.5, "LDA": 14.2, "HSE06": 14.1, "methods_agree_on_the_sign": "yes"}, "the wurtzite phase's gap, in eV": {"r²SCAN+rVV10": 0.04, "r²SCAN": 0.03, "PBEsol": 0.06, "LDA": 0.05, "HSE06": 0.03, "methods_agree_on_the_sign": "too close to tell"}, "the wurtzite phase's last filled and first empty levels, in eV": {"HSE06": [0.12, 0.15]}}, "phases": {"wurtzite": {"search": "PET-MAD relaxed 51 starts, of which 51 kept this phase, and r²SCAN+rVV10 refined 2.", "r²SCAN+rVV10": {"a_A": 3.28, "c_A": 4.993, "c_over_a": 1.522, "mean_u": 0.3968, "least_and_most_buckling_of_a_column_A": [0.33, 0.62], "volume_per_cation_site_A3": 23.26, "by_element": {"Al": {"coordination": 4.0, "bond_A": 1.907, "bader_charge_e": 2.49}, "Sc": {"coordination": 4.0, "bond_A": 2.076, "bader_charge_e": 1.88}, "Mg": {"coordination": 4.0, "bond_A": 2.06, "bader_charge_e": 1.69}, "Hf": {"coordination": 4.2, "bond_A": 2.071, "bader_charge_e": 2.35}, "N": {"coordination": 3.8, "bond_A": 1.952, "bader_charge_e": -2.27}}}, "r²SCAN": {"a_A": 3.282, "c_A": 5.014}, "PBEsol": {"a_A": 3.287, "c_A": 4.968}, "LDA": {"a_A": 3.265, "c_A": 4.91}, "gap_eV": {"r²SCAN+rVV10": 3.74, "r²SCAN": 3.78, "PBEsol": 3.25, "LDA": 3.19, "HSE06": 4.61}}, "layered hexagonal (held flat)": {"r²SCAN+rVV10": {"a_A": 3.443, "c_A": 4.301, "c_over_a": 1.249, "mean_u": 0.5, "least_and_most_buckling_of_a_column_A": [0.0, 0.0], "volume_per_cation_site_A3": 22.07, "by_element": {"Al": {"coordination": 4.5, "bond_A": 1.978, "bader_charge_e": 2.51}, "Sc": {"coordination": 4.9, "bond_A": 2.112, "bader_charge_e": 1.88}, "Mg": {"coordination": 4.7, "bond_A": 2.118, "bader_charge_e": 1.7}, "Hf": {"coordination": 4.9, "bond_A": 2.091, "bader_charge_e": 2.36}, "N": {"coordination": 4.6, "bond_A": 2.02, "bader_charge_e": -2.28}}}, "r²SCAN": {"a_A": 3.447, "c_A": 4.308}, "PBEsol": {"a_A": 3.448, "c_A": 4.289}, "LDA": {"a_A": 3.421, "c_A": 4.249}, "gap_eV": {"r²SCAN+rVV10": 1.97, "r²SCAN": 1.99, "PBEsol": 1.56, "LDA": 1.5, "HSE06": 2.79}, "last_filled_and_first_empty_levels'_shifts_from_the_wurtzite_phase_eV": {"HSE06": [1.21, -0.61]}}, "rock salt": {"search": "PET-MAD relaxed 51 starts, of which 51 kept this phase, and r²SCAN+rVV10 refined 2.", "r²SCAN+rVV10": {"a_A": 4.231, "volume_per_cation_site_A3": 18.94, "by_element": {"Al": {"coordination": 5.8, "bond_A": 2.075, "bader_charge_e": 2.52}, "Sc": {"coordination": 5.9, "bond_A": 2.165, "bader_charge_e": 1.89}, "Mg": {"coordination": 5.9, "bond_A": 2.156, "bader_charge_e": 1.71}, "Hf": {"coordination": 5.9, "bond_A": 2.14, "bader_charge_e": 2.42}, "N": {"coordination": 5.8, "bond_A": 2.104, "bader_charge_e": -2.29}}}, "r²SCAN": {"a_A": 4.237}, "PBEsol": {"a_A": 4.229}, "LDA": {"a_A": 4.194}, "gap_eV": {"r²SCAN+rVV10": 1.66, "r²SCAN": 1.69, "PBEsol": 1.18, "LDA": 1.11, "HSE06": 2.44}, "last_filled_and_first_empty_levels'_shifts_from_the_wurtzite_phase_eV": {"HSE06": [1.06, -1.11]}}, "zinc blende": {"search": "PET-MAD relaxed 51 starts, of which 51 kept this phase, and r²SCAN+rVV10 refined 2.", "r²SCAN+rVV10": {"a_A": 4.549, "volume_per_cation_site_A3": 23.54, "by_element": {"Al": {"coordination": 4.0, "bond_A": 1.912, "bader_charge_e": 2.48}, "Sc": {"coordination": 4.0, "bond_A": 2.074, "bader_charge_e": 1.86}, "Mg": {"coordination": 4.0, "bond_A": 2.068, "bader_charge_e": 1.69}, "Hf": {"coordination": 4.0, "bond_A": 2.039, "bader_charge_e": 2.29}, "N": {"coordination": 3.8, "bond_A": 1.956, "bader_charge_e": -2.26}}}, "r²SCAN": {"a_A": 4.556}, "PBEsol": {"a_A": 4.551}, "LDA": {"a_A": 4.513}, "gap_eV": {"r²SCAN+rVV10": 2.99, "r²SCAN": 3.02, "PBEsol": 2.56, "LDA": 2.56, "HSE06": 3.74}, "last_filled_and_first_empty_levels'_shifts_from_the_wurtzite_phase_eV": {"HSE06": [0.01, -0.85]}}}, "r²SCAN+rVV10_structure_of_the_wurtzite_phase": {"cell_A": [[9.839, 0.0, 0.0], [0.0, 11.362, 0.0], [0.0, 0.0, 9.986]], "fractional_positions": {"Al": "0.9990 0.0095 0.0028; 0.1662 0.2438 0.0015; 0.9984 0.1599 0.2513; 0.9944 0.0054 0.5034; 0.1527 0.2534 0.5032; 0.9975 0.1630 0.7544; 0.1664 0.4123 0.7574; 0.1592 0.9256 0.2552; 0.9968 0.4996 0.5083; 0.9979 0.6731 0.7461; 0.1615 0.9220 0.7514; 0.3331 0.1694 0.2627; 0.5065 0.4088 0.2577; 0.5108 0.2489 0.4999; 0.3393 0.4962 0.0095; 0.5016 0.7475 0.9994; 0.5094 0.9204 0.2584; 0.5128 0.7515 0.5056; 0.5035 0.9130 0.7469; 0.8325 0.2443 0.0027; 0.6682 0.1610 0.2578; 0.6731 0.9967 0.5042; 0.8326 0.2401 0.5027; 0.6714 0.1576 0.7492; 0.6593 0.4985 0.0019; 0.8354 0.9217 0.2576; 0.6700 0.5059 0.5029; 0.8306 0.7511 0.5086; 0.6689 0.6740 0.7548; 0.8390 0.9218 0.7472", "Sc": "0.1607 0.4085 0.2391; 0.9968 0.4965 0.9879; 0.1633 0.7569 0.9990; 0.1588 0.7550 0.4930; 0.3338 0.9997 0.0047; 0.5017 0.2520 0.0012; 0.3364 0.9991 0.4840; 0.3297 0.1657 0.7331; 0.4994 0.4176 0.7425; 0.3390 0.6734 0.2419; 0.3314 0.4945 0.4855; 0.3340 0.6680 0.7460; 0.6700 0.9979 0.9967; 0.8297 0.4095 0.2566; 0.8335 0.7572 0.9907; 0.6697 0.6708 0.2437", "Mg": "0.9936 0.6712 0.2550", "Hf": "0.8304 0.4104 0.7348", "N": "0.9969 0.0023 0.1943; 0.1658 0.2292 0.1926; 0.9951 0.1665 0.4427; 0.1447 0.4116 0.4467; 0.0013 0.0045 0.6928; 0.1447 0.2561 0.6933; 0.9989 0.1723 0.9452; 0.1816 0.4074 0.9528; 0.9910 0.5000 0.1901; 0.1658 0.7666 0.2090; 0.9833 0.6584 0.4653; 0.1489 0.9302 0.4422; 0.0076 0.5040 0.7085; 0.1558 0.7603 0.7067; 0.9997 0.6665 0.9338; 0.1547 0.9319 0.9412; 0.3380 0.0038 0.2256; 0.5020 0.2443 0.2133; 0.3306 0.1864 0.4582; 0.5204 0.4110 0.4508; 0.3341 0.9855 0.6967; 0.5183 0.2420 0.6909; 0.3258 0.1706 0.9412; 0.4985 0.4257 0.9481; 0.3466 0.4887 0.2060; 0.5047 0.7692 0.1865; 0.3482 0.6752 0.4566; 0.5206 0.9099 0.4469; 0.3179 0.4917 0.6924; 0.5151 0.7544 0.6942; 0.3412 0.6586 0.9633; 0.4997 0.9031 0.9353; 0.6692 0.0024 0.2068; 0.8325 0.2339 0.1935; 0.6702 0.1612 0.4483; 0.8317 0.4111 0.4772; 0.6689 0.9966 0.6974; 0.8336 0.2312 0.6916; 0.6764 0.1697 0.9373; 0.8139 0.4056 0.9422; 0.6566 0.4910 0.1910; 0.8326 0.7689 0.1943; 0.6714 0.6669 0.4536; 0.8362 0.9172 0.4520; 0.6697 0.5169 0.6920; 0.8322 0.7557 0.7039; 0.6572 0.6589 0.9465; 0.8489 0.9307 0.9337"}}, "run_times": ["one phase's search with PET-MAD, and its r²SCAN+rVV10 relaxations in our DFT code, 6 runs (96 atoms): 87 to 315 s each on 8 vCPUs (Intel Xeon).", "one route's r²SCAN+rVV10 relaxations and elastic bands in our DFT code, with starts and steps from PET-MAD (96 atoms): 587 s on 8 vCPUs (AMD EPYC).", "r²SCAN+rVV10 single points in our DFT code, with a search for lower electronic states and Bader charges (96 atoms): 699 s on 8 vCPUs (AMD EPYC).", "the phases, bands and saddle relaxed again in r²SCAN, in our DFT code, with steps from PET-MAD (96 atoms): 888 s on 8 vCPUs (AMD EPYC).", "r²SCAN single points in our DFT code, with a search for lower electronic states (96 atoms): 356 s on 8 vCPUs (AMD EPYC).", "the phases, bands and saddle relaxed again in PBEsol, in our DFT code, with steps from PET-MAD (96 atoms): 585 s on 8 vCPUs (AMD EPYC).", "PBEsol single points in our DFT code, with a search for lower electronic states (96 atoms): 60 s on 8 vCPUs (AMD EPYC).", "the phases, bands and saddle relaxed again in LDA, in our DFT code, with steps from PET-MAD (96 atoms): 468 s on 8 vCPUs (AMD EPYC).", "LDA single points in our DFT code, with a search for lower electronic states (96 atoms): 74 s on 8 vCPUs (Intel Xeon).", "HSE06 single points in our DFT code, with a search for lower electronic states (96 atoms): 41 s on one H100."]}